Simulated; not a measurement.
{"formula": "C8H24Cl2S2Sb2Sn", "space_group": "P2_1/c", "property": "Bader charges", "method": {"name": "r²SCAN+rVV10, with Bader's analysis of the density", "program": "our DFT code", "known_error": "In our tests on over 100 crystals, our DFT code's and VASP's mean charges of an element differed by 0.01 e in the median, and by about 0.3 e at most, in perchlorates, where our DFT code's match a calculation with all the electrons."}, "notes": ["Sites are numbered by element in the order of the structure's list, and are given only where an element's atoms differ by 0.05 e or more.", "A Bader charge is not an oxidation state: in a salt it's usually smaller, and in an alloy it also counts how the atoms share the space.", "Our own script averages the atoms' charges, and gives any maximum of the density on a bond between two like atoms of a non-metal or metalloid to those atoms.", "The values leave out spin–orbit coupling.", "The remaining notes are on the crystal's structure and ground state.", "In a crystal of molecules, the gap in r²SCAN+rVV10 was typically 35 to 45% narrower than by G₀W₀ in our tests."], "values": {"mean_charges_e": {"Sn": 1.76, "C": -0.45, "Sb": 1.74, "H": 0.07, "S": -0.91, "Cl": -0.74}, "charges_of_unlike_sites_e": {"C1": -0.41, "C2": -0.47, "C3": -0.45, "C4": -0.46, "H1": 0.06, "H2": 0.03, "H3": 0.07, "H4": 0.08, "H5": 0.08, "H6": 0.03, "H7": 0.08, "H8": 0.07, "H9": 0.07, "H10": 0.1, "H11": 0.06, "H12": 0.08}, "mean_basin_volumes_Å3": {"Sn": 14.8, "C": 13.0, "Sb": 18.0, "H": 6.4, "S": 33.0, "Cl": 31.7}}, "structure": {"cell": {"a": 9.051, "b": 9.94, "c": 12.466, "beta": 127.86}, "sites": [["Sn", "2a", 0, 0, 0], ["C", "4e", 0.1539, 0.0819, 0.9366], ["C", "4e", 0.2181, 0.044, 0.4543], ["C", "4e", 0.283, 0.5981, 0.2254], ["C", "4e", 0.4724, 0.7483, 0.5747], ["Sb", "4e", 0.2482, 0.6442, 0.0449], ["H", "4e", 0.0605, 0.1407, 0.8443], ["H", "4e", 0.2618, 0.1463, 1.0187], ["H", "4e", 0.1576, 0.1136, 0.4854], ["H", "4e", 0.2375, 0.4942, 0.216], ["H", "4e", 0.1296, 0.0327, 0.3445], ["H", "4e", 0.2153, -0.0005, 0.9183], ["H", "4e", 0.1987, 0.6676, 0.2348], ["H", "4e", 0.3569, 0.0779, 0.4931], ["H", "4e", 0.4308, 0.6085, 0.3105], ["H", "4e", 0.3967, 0.2032, 0.3447], ["H", "4e", 0.4504, 0.7523, 0.4785], ["H", "4e", 0.4666, 0.6457, 0.602], ["S", "4e", 0.03, 0.2428, 0.1127], ["Cl", "4e", 0.3213, 0.5608, 0.733]], "relaxed_in": "r²SCAN+rVV10", "starting_structure": "a measured one from the Crystallography Open Database"}, "ground_state": {"method": "r²SCAN+rVV10", "program": "our DFT code", "energy_above_hull_meV_per_atom": 110, "magnetic_order": "none"}, "notes_on_the_results": {"notes": ["The remaining notes are on the crystal's structure and ground state.", "Its volume ends 7% smaller than in the measured structure from which it began. The calculation leaves out thermal and zero-point expansion."]}, "run_times": {"this_property": ["Our DFT code, r²SCAN+rVV10 single point with Bader charges (78 atoms, 54 k-points): 93 s on 16 vCPUs (Intel Xeon)."]}}